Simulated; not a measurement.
{"formula": "V12CoAl3", "space_group": "Pmmm", "property": "plasma frequency and Fermi velocity", "method": {"name": "r²SCAN", "program": "The DFT code and BoltzTraP2 26.3.1", "known_error": "In our tests on 28 metals, its plasma frequencies missed the measured ones by 13% in the median and were mostly too high, most of all in the magnets Fe and FeSn, at 1.7 and 2.6 times the measured."}, "notes": ["BoltzTraP2 interpolated the bands from 1160 irreducible k-points. The sums over the Fermi surface are at 300 K, without spin–orbit coupling. The plasma frequency is Drude's, unscreened. All electrons are taken to have one mean free path λ, which isn't calculated. Correlations that make electrons heavier are left out.", "These are the figures of the magnetic order that is given, and can change much with that order.", "The remaining notes are on the crystal's structure and ground state.", "r²SCAN puts the magnetic metals Cr, Fe and Co too low in energy beside many of their compounds, so one that has been made can seem unstable, most of all where that element is among its competing phases."], "caution": "The crystal's structure or ground state is in some doubt; see the notes after the results.", "values": {"plasma_frequency_eV": 2.32, "rms_fermi_velocity_1e5_m_per_s": 1.52, "resistivity_times_mean_free_path_1e-16_ohm_m2": 14.8, "lowest_plasma_frequency_eV": 2.0, "highest_plasma_frequency_eV": 2.49, "resistivity_times_mean_free_path_along_best_axis_1e-16_ohm_m2": 13.2, "resistivity_times_mean_free_path_along_worst_axis_1e-16_ohm_m2": 19.2}, "structure": {"cell": {"a": 4.72, "b": 4.719, "c": 9.535}, "sites": [["V", "2m", 0, 0.2559, 0], ["V", "2n", 0, 0.2386, 0.5], ["V", "2s", 0.5, 0, 0.1145], ["V", "2s", 0.5, 0, 0.3675], ["V", "4x", 0.257, 0.5, 0.2417], ["Co", "1f", 0.5, 0.5, 0], ["Al", "1h", 0.5, 0.5, 0.5], ["Al", "2q", 0, 0, 0.2489]], "relaxed_in": "r²SCAN", "starting_structure": "a calculated one from the Alexandria database"}, "ground_state": {"method": "r²SCAN", "program": "dft", "energy_above_hull_meV_per_atom": 79, "magnetic_order": "antiferromagnetic", "kind_of_order_is_decided_in_this_method": false}, "notes_on_the_results": {"notes": ["The plasma frequency is 2.49 eV along b, 2.43 along a and 2.00 along c, with a root mean square of 2.32. On their own k-mesh, these sums have 1.19 states per eV and atom at the Fermi level.", "The resistivity times λ is 13.2 × 10⁻¹⁶ Ω m² along b, 13.3 along a and 19.2 along c, with a harmonic mean of 14.8.", "The remaining notes are on the crystal's structure and ground state.", "The magnetic order is undecided, since the lowest states are too close to rank with confidence. DFT often gives a metal weak moments that the real one lacks, so this one's may not be real."]}, "run_times": {"this_property": ["r²SCAN single point with band energies, 9 runs (16 atoms, 448 k-points, spin-polarised): from 85 s (bands at 80 k-points) to 2.3 min (bands at 320 k-points) on 16 vCPUs (AMD EPYC), summing to 17 min.", "BoltzTraP2, band interpolation and Boltzmann transport, 4 runs (16 atoms, 24 bands): from 6 s (80 irreducible k-points) to 19 s (1,160 irreducible k-points) on 4 vCPUs (AMD EPYC), summing to 40 s.", "Together these used 4.6 vCPU-hours."]}}